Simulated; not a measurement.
{"formula": "TiCoNiGe", "space_group": "F-43m", "property": "orbital make-up of the electronic states", "method": {"name": "r²SCAN, with Löwdin's projections of the states", "program": "our DFT code", "known_error": "In our tests on 61 crystals, our DFT code and VASP agreed within 0.05 eV on a centre and 1 point on a share nine times in ten, but another choice of orbitals often changes a share by 10 to 60% of itself, and typically moves a centre by 0.1 eV, or by 0.3 for an early metal's d and 0.7 for a metal's p."}, "notes": ["Our DFT code projects the states on free atoms' orbitals, made orthogonal by Löwdin's method, and our own script averages over energy, so counts and shares are approximate.", "A shell's centre is the mean energy of the middle 80% of its filled states, over all its element's atoms, and its marks are the means around their 10% and 90% points. Its count includes its share of the bonds, so a formally empty shell has one too.", "Energies are from the Fermi level, and states are counted down to −12 eV, or −17 for Ti 3d, Ge 4s and Ge 4p. A shell may have gaps between its marks, so its centre is a mean and needn't be a level. Weight in a distant band can pull a mark far out, and the centre too.", "Densities of states are of both spins, and are converged to about 5%, except beside narrow peaks and in dips. Those at the Fermi level are averaged over about 0.1 eV, so beside a steep edge they take in its tail.", "The rest of the states lies in shells that aren't named, such as most elements' outer s, or in no orbital, as between the atoms. Most metals' empty p shells aren't projected on, so their neighbours' counts and shares take in part of that weight.", "The remaining notes are on the crystal's structure and ground state.", "r²SCAN puts the magnetic metals Cr, Fe and Co too low in energy beside many of their compounds, so one that has been made can seem unstable, most of all where that element is among its competing phases.", "r²SCAN can give a metal moments that are too large, or that the real one lacks, and can choose the wrong order."], "caution": "The crystal's structure or ground state is in some doubt; see the notes after the results.", "structure": {"cell": {"a": 5.832}, "sites": [["Ti", "4a", 0, 0, 0], ["Co", "4c", 0.25, 0.25, 0.25], ["Ni", "4d", 0.75, 0.75, 0.75], ["Ge", "4b", 0.5, 0.5, 0.5]], "relaxed_in": "r²SCAN", "starting_structure": "a calculated one from the Open Quantum Materials Database"}, "values": {"filled_shells": {"Ti 3d": {"electrons_per_atom": 3.0, "centre_eV": -2.84, "lower_mark_eV": -5.9, "upper_mark_eV": -0.6}, "Co 3d": {"electrons_per_atom": 7.9, "centre_eV": -2.68, "lower_mark_eV": -4.5, "upper_mark_eV": -1.2}, "Ni 3d": {"electrons_per_atom": 8.9, "centre_eV": -2.68, "lower_mark_eV": -4.2, "upper_mark_eV": -1.2}, "Ge 4s": {"electrons_per_atom": 1.4, "centre_eV": -10.46, "lower_mark_eV": -11.5, "upper_mark_eV": -6.5}, "Ge 4p": {"electrons_per_atom": 3.3, "centre_eV": -4.79, "lower_mark_eV": -6.7, "upper_mark_eV": -1.8}}, "states_at_the_fermi_level_per_eV_per_atom": 0.43, "mean_states_per_eV_per_atom_in_ranges_from_the_fermi_level": {"−1.5 to 0 eV": 0.53, "−0.3 to 0 eV": 0.52, "0 to 0.3 eV": 0.65, "0 to 1.5 eV": 0.89}, "shares_at_the_fermi_level_percent": {"Ni 3d": 31, "Ti 3d": 31, "Co 3d": 26, "Ge 4p": 7, "Ge 4s": 1, "the rest": 5}, "states_at_the_fermi_level_per_eV_per_atom_of_its_element": {"Ti 3d": 0.53, "Co 3d": 0.45, "Ni 3d": 0.54, "Ge 4s": 0.012, "Ge 4p": 0.12}}, "ground_state": {"method": "r²SCAN", "program": "our DFT code", "energy_above_hull_meV_per_atom": 119, "magnetic_order": "antiferromagnetic"}, "notes_on_the_results": {"notes": ["Within 1.5 eV of the Fermi level the density of states, per eV and atom and averaged over about 0.1 eV, is highest (1.77) at +1.45 eV. Within 1.5 eV of the Fermi level it is lowest (0.16) at −1.40 eV.", "The remaining notes are on the crystal's structure and ground state.", "In its magnetic order, a distortion strains the crystal by up to 0.6% and shifts atoms by up to 0.03 Å, which is averaged out in the structure that is given."]}, "run_times": {"this_property": ["Our DFT code, r²SCAN single point with density of states (8 atoms, 10×10×10 k-mesh, 19×19×19 k-mesh for the density of states, spin-polarised): 87 s on 16 vCPUs (Intel Xeon)."]}}